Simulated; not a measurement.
{"formula": "AgInTe2", "space_group": "I-42d", "property": "a calculation that gave no result", "of": "the paramagnet's gap, local moments and mass enhancement, from its d electrons' repulsion", "method": {"name": "DFT+DMFT, starting from the crystal as relaxed in r²SCAN+rVV10", "program": "Quantum ESPRESSO 7.5", "settings": {"double_counting": "fixed", "kelvin": 600, "anion_u": true}, "in_general": "Dynamical mean-field theory solves open d shells' density–density repulsion by quantum Monte Carlo, without magnetic order, spin–orbit coupling or correlations between atoms. It starts from DFT, with a fixed U lowering anions' p levels. U is from linear response (±0.5 eV), and J 70% of the atom's. Gaps are mostly within 1 eV of measurement (Fe₂O₃'s is nearly doubled), γ within about threefold. Some Mott insulators stay metallic. Its bands are r²SCAN's, or PBEsol's if that loop fails, lets a d count run away or loses a high spin. In our tests its gaps on r²SCAN's and PBEsol's bands differed by up to about 0.8 eV, either way. On r²SCAN's its γ was lower in 9 of 10 metals, typically by 15%, and so further below measurement in 8. On r²SCAN's bands over a third of the high-spin oxides of Mn, Fe and Co didn't settle, and so got no values. On PBEsol's, the fluoride MnF₂'s gap is 2 to 4 eV too narrow. Quantum ESPRESSO gives the bands and U. TRIQS gives the orbitals and lattice sums, and w2dynamics the Monte Carlo, which TRIQS repeats. Our own scripts run the loop, fit the self-energy, and derive gaps, masses and γ."}, "notes": ["Its times may leave out other runs that it had begun."], "structure": {"cell": {"a": 6.481, "c": 12.74}, "sites": [["Ag", "4a", 0, 0, 0], ["In", "4b", 0, 0, 0.5], ["Te", "8d", 0.2459, 0.25, 0.125]], "relaxed_in": "r²SCAN+rVV10", "starting_structure": "a measured one from the Crystallography Open Database"}, "notes_on_the_results": {"notes": ["In PBEsol without spin, the d shell of Ag has under 0.25 states in the nearest 1.5 eV of the filled bands or of the empty ones. That is this method's cut-off, so it finds no open shell to correlate."]}, "run_times": {"this_calculation": ["Quantum ESPRESSO, PBEsol ground state with its orbital projections (8 atoms): 17 s on 16 vCPUs (AMD EPYC)."]}}